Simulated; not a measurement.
{"formula": "PbInCl3", "space_group": "R-3", "property": "Bader charges", "method": {"name": "r²SCAN+rVV10, with Bader's analysis of the density", "program": "our DFT code", "known_error": "In our tests on over 100 crystals, our DFT code's and VASP's mean charges of an element differed by 0.01 e in the median, and by about 0.3 e at most, in perchlorates, where our DFT code's match a calculation with all the electrons."}, "notes": ["A Bader charge is not an oxidation state: in a salt it's usually smaller, and in an alloy it also counts how the atoms share the space.", "Our own script averages the atoms' charges, and gives any maximum of the density on a bond between two like atoms of a non-metal or metalloid to those atoms.", "The values leave out spin–orbit coupling.", "The remaining notes are on the crystal's structure and ground state.", "Without spin–orbit coupling, the gap in r²SCAN+rVV10 of a halide of Tl or Pb is typically about 10% too narrow.", "With spin–orbit coupling a gap in r²SCAN+rVV10 is usually too narrow, so it needn't be nearer the real one than the gap without."], "caution": "The crystal's structure or ground state is in some doubt; see the notes after the results.", "structure": {"cell": {"a": 7.922, "c": 16.548}, "sites": [["Pb", "6c", 0, 0, 0.146], ["In", "6c", 0, 0, 0.3926], ["Cl", "18f", 0.0528, 0.4185, 0.4088]], "relaxed_in": "r²SCAN+rVV10", "starting_structure": "a calculated one from the Alexandria database"}, "values": {"mean_charges_e": {"Pb": 1.32, "In": 0.79, "Cl": -0.7}, "mean_basin_volumes_Å3": {"Pb": 26.3, "In": 30.0, "Cl": 31.2}}, "ground_state": {"method": "r²SCAN+rVV10", "program": "our DFT code", "energy_above_hull_meV_per_atom": 62, "magnetic_order": "none"}, "notes_on_the_results": {"notes": ["The remaining notes are on the crystal's structure and ground state.", "The crystal's relaxation moved far from the starting structure.", "Another structure of this formula, one from the Materials Project in space group Cmcm, lies 14 meV per atom below the crystal."]}, "run_times": {"this_property": ["Our DFT code, r²SCAN+rVV10 single point with Bader charges (10 atoms, 162 k-points): 32 s on 4 vCPUs (Intel Xeon)."]}}